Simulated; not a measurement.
{"formula": "P3N5", "space_group": "C2/c", "property": "orbital make-up of the electronic states", "method": {"name": "r²SCAN, with Löwdin's projections of the states", "program": "our DFT code", "known_error": "In our tests on 61 crystals, our DFT code and VASP agreed within 0.05 eV on a centre and 1 point on a share nine times in ten, but another choice of orbitals often changes a share by 10 to 60% of itself, and typically moves a centre by 0.1 eV, or by 0.3 for an early metal's d and 0.7 for a metal's p."}, "notes": ["Our DFT code projects the states on free atoms' orbitals, made orthogonal by Löwdin's method, and our own script averages over energy, so counts and shares are approximate.", "A shell's centre is the mean energy of the middle 80% of its filled states, over all its element's atoms, and its marks are the means around their 10% and 90% points. Its count includes its share of the bonds, so a formally empty shell has one too.", "Energies are from the valence-band top, and states are counted down to −12 eV. A shell may have gaps between its marks, so its centre is a mean and needn't be a level. Weight in a distant band can pull a mark far out, and the centre too.", "The shares of the highest filled and the lowest empty state are means over any states that are degenerate with them. Those within 0.3 eV can differ, since a flatter band nearby can outweigh that state.", "The rest of the states lies in shells that aren't named, such as most elements' outer s, or in no orbital, as between the atoms.", "The remaining notes are on the crystal's structure and ground state.", "A measured crystal that otherwise matches it is reported with a distortion to a lower symmetry, which the calculated one lacks.", "The gap in r²SCAN is typically 20 to 30% too narrow, by our tests."], "caution": "Some of these results are doubtful; see the notes after them.", "structure": {"cell": {"a": 8.132, "b": 5.862, "c": 9.183, "beta": 115.73}, "sites": [["P", "4e", 0, 0.4825, 0.25], ["P", "8f", 0.134, 0.2041, 0.0551], ["N", "4a", 0, 0, 0], ["N", "8f", 0.1315, 0.3612, 0.1914], ["N", "8f", 0.1448, 0.3554, 0.9001]], "relaxed_in": "r²SCAN", "starting_structure": "a measured one from the Crystallography Open Database"}, "values": {"filled_shells": {"P 3p": {"electrons_per_atom": 1.4, "centre_eV": -7.23, "lower_mark_eV": -10.2, "upper_mark_eV": -3.1}, "N 2p": {"electrons_per_atom": 4.3, "centre_eV": -4.07, "lower_mark_eV": -9.2, "upper_mark_eV": -1.0}}, "shares_within_0.3_eV_of_the_valence_band_top_percent": {"N 2p": 96, "P 3p": 1, "the rest": 3}, "shares_within_0.3_eV_of_the_conduction_band_bottom_percent": {"P 3p": 58, "N 2p": 11, "the rest": 31}, "shares_of_the_highest_filled_state_percent": {"N 2p": 97, "the rest": 2}, "shares_of_the_lowest_empty_state_percent": {"P 3p": 58, "N 2p": 9, "the rest": 33}}, "ground_state": {"method": "r²SCAN", "program": "our DFT code", "energy_above_hull_meV_per_atom": 0, "magnetic_order": "none"}, "notes_on_the_results": {"notes": ["What a shell has below the lowest energy that is counted, as in the 2s bands of N, O and F, is left out, so its count can be short. That limit may run through a band here, so the marks and centres of P 3p may depend on it.", "The remaining notes are on the crystal's structure and ground state.", "The crystal's relaxation began in space group Cc with 16 atoms in the primitive cell, and ended within 0.03 Å of the higher symmetry of space group C2/c."]}, "run_times": {"this_property": ["Our DFT code, r²SCAN single point with density of states (16 atoms, 6×6×6 k-mesh, 12×12×12 k-mesh for the density of states): 19 s on 16 vCPUs (AMD EPYC)."]}}